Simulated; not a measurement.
{"formula": "ZnSb", "space_group": "P-1", "property": "Bader charges", "method": {"name": "r²SCAN+rVV10, with Bader's analysis of the density", "program": "our DFT code", "known_error": "In our tests on over 100 crystals, our DFT code's and VASP's mean charges of an element differed by 0.01 e in the median, and by about 0.3 e at most, in perchlorates, where our DFT code's match a calculation with all the electrons."}, "notes": ["A Bader charge is not an oxidation state: in a salt it's usually smaller, and in an alloy it also counts how the atoms share the space.", "Our own script averages the atoms' charges, and gives any maximum of the density on a bond between two like atoms of a non-metal or metalloid to those atoms.", "Electrons between the atoms, as in an electride, count as an atom's unless the density has a maximum there.", "The values leave out spin–orbit coupling."], "caution": "The crystal's structure or ground state is in some doubt; see the notes after the results.", "values": {"mean_charges_e": {"Zn": 0.31, "Sb": -0.31}, "mean_basin_volumes_Å3": {"Zn": 18.0, "Sb": 33.4}}, "structure": {"cell": {"a": 4.459, "b": 4.479, "c": 6.318, "alpha": 107.92, "beta": 91.11, "gamma": 119.16}, "sites": [["Zn", "2i", 0.2132, 0.0679, 0.1856], ["Sb", "2i", 0.1009, 0.5434, 0.7299]], "relaxed_in": "r²SCAN+rVV10", "starting_structure": "a calculated one from the Alexandria database"}, "ground_state": {"method": "r²SCAN+rVV10", "program": "our DFT code", "energy_above_hull_meV_per_atom": 27, "magnetic_order": "none"}, "notes_on_the_results": {"notes": ["The remaining notes are on the crystal's structure and ground state.", "The crystal lies 27 meV per atom above another structure of this formula, a measured one (COD 9008882) in space group Pbca."]}, "run_times": {"this_property": ["Our DFT code, r²SCAN+rVV10 single point with Bader charges (4 atoms, 2,160 k-points): 16 s on 16 vCPUs (AMD EPYC)."]}}